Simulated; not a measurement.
{"formula": "LiBa4Ga5Se12", "space_group": "P-42_1c", "property": "relaxed structure and ground state", "method": {"name": "MS2", "program": "VASP 6.6.1", "in_general": "The crystal is relaxed with density functional theory in VASP, a plane-wave PAW code, using MS2, a meta-GGA functional, with spin. DFT starts from a learned potential's guess (PET-MAD or PET-OMat) where that lies near the starting structure, and from the starting structure too where the guess goes far. A few collinear magnetic orders are tried wherever a moment survives, and the relaxation keeps the starting symmetry unless such an order lowers it. All this is at 0 K, for perfectly ordered crystals, without zero-point energy, spin–orbit coupling, a Hubbard U or long-range dispersion forces. VASP gives the energies, forces and stresses, and our own optimiser moves the atoms and the cell, with the stress corrected for the finite cutoff. In our tests, runs on one structure settled in states up to 0.17 eV per atom apart, and volumes were up to 8% too small."}, "values": {"volume_Å3_per_atom": 27.87, "density_g_per_cm3": 5.02, "formation_energy_eV_per_atom": -1.309, "band_gap_eV": 2.34, "least_direct_gap_eV": 2.34, "magnetic_order": "none"}, "structure": {"cell": {"a": 13.703, "c": 6.531}, "sites": [["Li", "2a", 0, 0, 0], ["Ba", "8e", 0.0202, 0.3063, 0.0505], ["Ga", "2b", 0, 0, 0.5], ["Ga", "8e", 0.142, 0.7555, 0.554], ["Se", "8e", 0.0138, 0.6412, 0.5502], ["Se", "8e", 0.0951, 0.9037, 0.7347], ["Se", "8e", 0.1966, 0.7919, 0.2103]], "relaxed_in": "MS2", "starting_structure": "a measured one from the Crystallography Open Database", "before_relaxation": {"space_group": "P-42_1c", "cell": {"a": 13.591, "c": 6.515}, "sites": [["Li", "2a", 0, 0, 0], ["Ba", "8e", 0.0224, 0.2997, 0.0478], ["Ga", "2b", 0, 0, 0.5], ["Ga", "8e", 0.1416, 0.7566, 0.553], ["Se", "8e", 0.0123, 0.6405, 0.5455], ["Se", "8e", 0.0896, 0.9, 0.7392], ["Se", "8e", 0.196, 0.7919, 0.2097]]}}, "measured": ["Measured at 93 K: a = 13.591 Å and c = 6.515 Å (Yin et al., Dalton Transactions, 2012; COD 7018053). The relaxed volume is 1.9% larger. In the measured cell, the relaxed fractional coordinates put every atom within 0.10 Å of its measured place."], "notes_on_the_results": {"notes": ["Relaxed LiBa₄Ga₅Se₁₂: space group P-42_1c, 44 atoms in the primitive cell, 27.87 Å³ per atom, 5.02 g/cm³", "Neighbours: Li has 4 Se at 2.54 Å [LiSe₄ tetrahedron, angles 94 to 118°]. Ba has 9 Se (7 at 3.29 to 3.43 and 2 at 3.88 to 4.19 Å) and 3 Ga (1 at 3.84, 1 at 4.02 and 1 at 4.06 Å) [1 more Se at 4.82 Å]. Ga1 and Ga2 have 4 Se at 2.35 to 2.43 Å [GaSe₄ tetrahedron, angles 101 to 114°]. Se1 has 1 Ga at 2.35 Å and 4 Ba at 3.29 to 3.38 Å. Se2 has 2 Ga at 2.41 and 2.43 Å, 1 Li at 2.54 Å and 2 Ba at 3.38 and 3.88 Å. Se3 has 2 Ga at 2.42 and 2.43 Å (109° apart) and 3 Ba (2 at 3.43 and 1 at 4.19 Å). The shortest Li–Ga distance is 3.27 Å and Ga–Ga 3.89 Å.", "Formation energy: −1.309 eV per atom, from bcc Li (space group Im-3m), bcc Ba (space group Im-3m), α-Ga (space group Cmce) and trigonal Se (space group P3_121).", "Magnetism: no moments survive from a start with parallel spins.", "Band gap (MS2): 2.34 eV, direct, at Γ."]}, "run_times": {"this_calculation": ["The learned potential PET-MAD, first guess at the structure, which DFT may not use (44 atoms): 14 s on 4 vCPUs (Intel Xeon).", "VASP, MS2 single point, 2 runs (44 atoms): 10 min (4 k-points, spin-polarised, light settings) and 21 min (24 k-points) on 16 vCPUs (Intel Xeon).", "The learned potential PET-OMat, finite-difference Hessian to precondition DFT's relaxation (44 atoms): 13 s on 4 vCPUs (AMD EPYC).", "VASP, MS2 relaxation (44 atoms, 4 k-points, 3 steps): 24 min on 16 vCPUs (Intel Xeon).", "VASP, MS2 single point with band energies (44 atoms, 8 k-points, bands at 51 k-points): 56 min on 16 vCPUs (Intel Xeon).", "Together these used 30 vCPU-hours."]}}